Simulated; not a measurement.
{"formula": "TiAgAuIn", "space_group": "I-4m2", "property": "plasma frequency and Fermi velocity", "method": {"name": "r²SCAN", "program": "The DFT code and BoltzTraP2 26.3.1", "known_error": "In our tests on 28 metals, its plasma frequencies missed the measured ones by 13% in the median and were mostly too high, most of all in the magnets Fe and FeSn, at 1.7 and 2.6 times the measured."}, "notes": ["BoltzTraP2 interpolated the bands from 354 irreducible k-points. The sums over the Fermi surface are at 300 K, without spin–orbit coupling. The plasma frequency is Drude's, unscreened. All electrons are taken to have one mean free path λ, which isn't calculated. Correlations that make electrons heavier are left out.", "These are the figures of the magnetic order that is given, and can change much with that order."], "caution": "The crystal's structure or ground state is in some doubt; see the notes after the results.", "values": {"plasma_frequency_eV": 3.48, "rms_fermi_velocity_1e5_m_per_s": 4.4, "resistivity_times_mean_free_path_1e-16_ohm_m2": 19.0, "lowest_plasma_frequency_eV": 2.58, "highest_plasma_frequency_eV": 3.85, "resistivity_times_mean_free_path_along_best_axis_1e-16_ohm_m2": 15.4, "resistivity_times_mean_free_path_along_worst_axis_1e-16_ohm_m2": 34.8}, "structure": {"cell": {"a": 4.569, "c": 6.923}, "sites": [["Ti", "2a", 0, 0, 0], ["Ag", "2c", 0, 0.5, 0.25], ["Au", "2d", 0, 0.5, 0.75], ["In", "2b", 0, 0, 0.5]], "relaxed_in": "r²SCAN", "starting_structure": "a calculated one from the Open Quantum Materials Database"}, "ground_state": {"method": "r²SCAN", "program": "dft", "energy_above_hull_meV_per_atom": 93, "magnetic_order": "antiferromagnetic"}, "notes_on_the_results": {"notes": ["The plasma frequency is 3.85 eV in the ab plane and 2.58 along c, with a root mean square of 3.48. On their own k-mesh, these sums have 0.43 states per eV and atom at the Fermi level.", "The resistivity times λ is 15.4 × 10⁻¹⁶ Ω m² in the ab plane and 34.8 along c, with a harmonic mean of 19.0.", "The remaining notes are on the crystal's structure and ground state.", "The crystal's relaxation began in space group F-43m with 4 atoms in the primitive cell, and didn't keep that symmetry.", "Only some starts reach its moments, and DFT often gives such a metal moments that the real one lacks, so this one's may not be real."]}, "run_times": {"this_property": ["r²SCAN single point with band energies, 5 runs (8 atoms, 640 k-points, spin-polarised): from 18 s (bands at 144 k-points) to 72 s (bands at 320 k-points) on 16 vCPUs, summing to 2.9 min.", "BoltzTraP2, band interpolation and Boltzmann transport, 3 runs (8 atoms, 10 bands): from 6 s (60 irreducible k-points) to 7 s (144 irreducible k-points) on 4 vCPUs (AMD EPYC), summing to 19 s.", "Together these used 47 vCPU-minutes."]}}